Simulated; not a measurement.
{"material": "HfO2 with Pr on 12.5% of the cation sites and compensating vacancies on 3.12% of the O sites, stress-free", "series": ["HfO2 with 4 X on cation sites and 2 anion vacancies, in a cell of 32 formula units, stress-free: the element X changes", "Fluorite oxides with 4 Pr on cation sites and 2 anion vacancies, in a cell of 32 formula units, stress-free: the host changes", "HfO2 with 2n Pr on cation sites and n anion vacancies, in a cell of 32 formula units, stress-free: the number n changes"], "method": "Plane-wave PAW DFT in our DFT code, with static nuclei, in a neutral periodic cell of 32 formula units, Hf28Pr4O62. Structures were searched with the learned potential PET-MAD, which also proposed the steps, and relaxed on r²SCAN+rVV10's forces at the k-point (¼, ¼, ¼). Values in r²SCAN, PBEsol and LDA are each relaxed again in that functional, on its own lattice, and HSE06's are single points on the r²SCAN+rVV10 structures. Energies, gaps and charges are taken on four k-points that include Γ, after a search for lower electronic states, which also tries spin in the main method, and in the others if the gap is narrow. A gap is between the last filled and the first empty level there, a defect's included. The smooth cutoff is centred at 570 eV, or 510 eV in HSE06. The cell's edges are free and its angles held. The polar phase's long axis is a, its polar and spacer layers alternate along b, and its polar axis is c. Space groups are those of the pure oxides. The starting state was tested for a plateau by relaxing its atoms further, towards 0.001 eV/Å, and then its cell if they moved, and any fall of over 0.5 meV per formula unit was kept. The reversed states and any minimum on a route weren't tested so. The cations are in one fixed quasi-random arrangement. The 4f shell of Pr is held in the core. Coordinations are Hoppe's effective ones, with their weighted bond lengths. The dopants' and vacancies' sites aren't searched again in the reversed state, so it can differ in energy. Uniform reversal is a climbing elastic band on which the rows of anions along c are held in step, as is the ions' net shift along a and b. The atoms are otherwise free. A barrier is its top over the starting state. That top wasn't tested for a second unstable direction, so a lower way may lie beside it. The polarisation is half the charge that a reversal moves along c, by Berry phases. Those phases, and the images' and the reversed state's energies, are at (¼, ¼, ¼). The steepest slope is the field along c at which the band's own path would run downhill throughout. Nothing is relaxed in a field, so it only estimates the intrinsic coercive field. Real films switch by nuclei and moving walls, at lower fields. The free path holds no atoms, and its barrier depends on the cell's size. It was searched with PET-MAD, on which its way between the saddles rests. The other methods have only the saddle that is highest in the main one.", "known_errors": ["The checks against measurements give mean differences, for r²SCAN+rVV10 unless another method is named. Our marks were set beforehand. A value's is in brackets, and changes between compositions or stresses have to be within 50% of their size, with 80% going the right way.", "The polarisation by the tetragonal route, against spontaneous ones inferred from Y-doped HfO2 films: 12% off on 3 values (mark 20%). This met our marks.", "That polarisation, against √3 times the remanent one of (111) HfO2 films with Ce, Y or Zr: 2.1 times as large on 5 values (mark 20%); the changes are 46% off; 2 of 2 go the right way. This missed our marks. A remanent value counts only the part of a film that is polar and switches.", "The steepest slope of a uniform reversal's energy against its polarisation, on the route where it's least, against the coercive fields along c of (111) HfO2 films with Ce, Y or Zr: 7.7 times as large on 5 values (mark 50%). This missed our marks. Films switch by nuclei and moving walls.", "Barriers have no measured values. Other dopants weren't checked, nor the effects of vacancies or strain.", "VASP's r²SCAN+rVV10 differs by 4% on 22 barriers (of 74 meV per formula unit on average).", "In undoped crystals, on 24 barriers (of 106 meV per formula unit on average), the differences from the RPA are 5% for r²SCAN+rVV10, 7% for r²SCAN, 5% for PBEsol, 9% for LDA and 12% for HSE06.", "The free path is searched twice, the second time harder, and the lower sound one is kept. ", "Our DFT code warns that the Berry phases' mesh is coarse, but 2×2×4 k-points changed 15 polarisations by 0.3% at most.", "Another quasi-random arrangement of the dopants changed 48 uniform barriers by 11% on average, and 37 meV per formula unit at most."], "doubts": ["Some of these results are doubtful; see the notes after them."], "starting_state": {"r²SCAN+rVV10": {"a_b_c_A": [5.234, 5.095, 5.147], "volume_per_cation_site_A3": 34.31, "by_element": {"Pr": {"coordination": 7.3, "bond_A": 2.395, "bader_charge_e": 2.22}, "Hf": {"coordination": 6.5, "bond_A": 2.129, "bader_charge_e": 2.72}, "O": {"bond_A": 2.145, "bader_charge_e": -1.37}}, "mean_anion_shifts_from_fluorite_A": {"tetragonal_along_a": 0.263, "polar_along_c": 0.189, "antipolar_along_c": 0.182}}, "gap_eV": {"r²SCAN+rVV10": 4.43, "HSE06": 5.57}}, "uniform_reversal": {"by the tetragonal structure": {"motion": "The threefold oxygens go back through their fluorite sites, and the same layers end polar.", "no_band_to_a_reversed_state": "In r²SCAN+rVV10 the reversed state relaxed to a structure nearer to the tetragonal phase. It ended 0.36 Å rms from the pure tetragonal phase, with 5 atoms over 0.7 Å from its sites, and 26% of the way to the antipolar phase.", "r²SCAN+rVV10": {"tetragonal_minimum": "a distorted one, in which only 19% of the Hf and Zr that could have eight bonds keep them", "anions'_mean_travel_against_the_cations_A": 0.156, "effective_charge_of_an_anion_over_that_travel_e": -1.98, "images": {"charge_switched_uC_per_cm2": [0.0, 3.9, 8.1, 12.3, 19.4, 24.2, 27.9], "energy_meV_per_formula_unit": [0.0, 6.9, 18.2, 22.0, 13.5, -13.6], "largest_force_left_eV_per_A": 0.06}}, "top": {"r²SCAN+rVV10": {"a_b_c_A": [5.22, 5.114, 5.135], "volume_per_cation_site_A3": 34.27, "by_element": {"Pr": {"coordination": 7.4, "bond_A": 2.396, "bader_charge_e": 2.22}, "Hf": {"coordination": 6.4, "bond_A": 2.128, "bader_charge_e": 2.73}, "O": {"coordination": 3.2, "bond_A": 2.145, "bader_charge_e": -1.37}}, "mean_anion_shifts_from_fluorite_A": {"tetragonal_along_a": 0.234, "polar_along_c": 0.114, "antipolar_along_c": 0.089}}, "gap_eV": {"r²SCAN+rVV10": 4.72, "HSE06": 5.86}}}, "with the layers changing roles": {"motion": "The spacer layers turn polar as the polar ones turn into spacers. Halfway is the Pbcn structure, or the tetragonal one where the antipolar shift vanishes.", "no_band_to_a_reversed_state": "In r²SCAN+rVV10 the reversed state distorted past our own limits for counting it as that phase, or changed its variant. It ended 0.34 Å rms from the pure polar phase, with 8 atoms over 0.7 Å from its sites, and 49% of the way to the tetragonal phase."}, "across the cation planes": {"motion": "The threefold oxygens go on through a plane of cations, by the Pbcm structure. That moves charge the opposite way to the other two routes.", "barrier_meV_per_formula_unit": {"r²SCAN+rVV10": 186.4, "r²SCAN": 194.7, "HSE06": 211.7}, "polarisation_uC_per_cm2": {"r²SCAN+rVV10": 74.6, "r²SCAN": 74.9}, "steepest_slope_as_a_field_there_and_back_MV_per_cm": {"r²SCAN+rVV10": [17.1, 18.1], "r²SCAN": [16.8, 18.7]}, "reversed_state's_energy_meV_per_formula_unit": {"r²SCAN+rVV10": 25.0, "r²SCAN": 24.6}, "r²SCAN+rVV10": {"anions'_mean_travel_against_the_cations_A": 0.826, "effective_charge_of_an_anion_over_that_travel_e": -2.0, "images": {"charge_switched_uC_per_cm2": [0.0, 6.6, 12.3, 20.5, 31.9, 45.8, 61.5, 79.9, 94.9, 109.2, 122.5, 134.2, 142.5, 149.2], "energy_meV_per_formula_unit": [0.0, 13.6, 35.2, 58.4, 94.1, 137.5, 173.8, 186.3, 177.3, 146.2, 97.9, 55.9, 32.9, 25.0], "largest_force_left_eV_per_A": 0.08}}, "top": {"r²SCAN+rVV10": {"a_b_c_A": [5.293, 5.03, 5.094], "volume_per_cation_site_A3": 33.9, "by_element": {"Pr": {"bond_A": 2.379, "bader_charge_e": 2.21}, "Hf": {"coordination": 6.0, "bond_A": 2.111, "bader_charge_e": 2.7}, "O": {"coordination": 3.0, "bond_A": 2.117, "bader_charge_e": -1.36}}, "mean_anion_shifts_from_fluorite_A": {"tetragonal_along_a": 0.302, "polar_along_c": 0.629, "antipolar_along_c": 0.622}}, "gap_eV": {"r²SCAN+rVV10": 3.62, "HSE06": 4.66}}}}, "lowest_free_path_found": {"search": "PET-MAD relaxed 2 paths, towards 1 reversed state. The one that was kept, by its r²SCAN+rVV10 top, began as the route across the cation planes, taken by single rows of oxygen. It has 13 high summits in PET-MAD, of which r²SCAN+rVV10 refined 3.", "barrier_meV_per_formula_unit": {"r²SCAN+rVV10": 61.5, "r²SCAN": 61.3, "PBEsol": 63.3, "LDA": 66.4, "HSE06": 68.8}, "r²SCAN+rVV10": {"barrier_eV_per_cell": 1.97, "barrier_over_the_lowest_uniform_one": 0.33, "rows_of_oxygen_at_the_top": {"under a fifth of the way": 4, "on their way": 3, "over four fifths of the way": 1}}, "top": {"r²SCAN+rVV10": {"a_b_c_A": [5.27, 5.055, 5.163], "volume_per_cation_site_A3": 34.39, "by_element": {"Pr": {"coordination": 7.2, "bond_A": 2.417, "bader_charge_e": 2.22}, "Hf": {"coordination": 6.2, "bond_A": 2.114, "bader_charge_e": 2.71}, "O": {"coordination": 3.1, "bond_A": 2.126, "bader_charge_e": -1.37}}, "mean_anion_shifts_from_fluorite_A": {"tetragonal_along_a": 0.306, "polar_along_c": 0.477, "antipolar_along_c": 0.447}}, "gap_eV": {"r²SCAN+rVV10": 4.2, "HSE06": 5.34}}}, "changes": {"from": "HfO2, stress-free", "the barrier to uniform reversal across the cation planes, in meV per formula unit": {"r²SCAN+rVV10": 18.7, "r²SCAN": 12.7, "HSE06": 11.6, "methods_agree_on_the_sign": "yes among these, but there is no value in PBEsol and LDA"}, "the barrier on the lowest free path found, in meV per formula unit": {"r²SCAN+rVV10": 0.6, "methods_agree_on_the_sign": "no"}, "the polarisation that reverses across the cation planes, in μC/cm²": {"r²SCAN+rVV10": 6.4, "r²SCAN": 5.6, "methods_agree_on_the_sign": "yes among these, but there is no value in PBEsol and LDA"}}, "r²SCAN+rVV10_structure_at_the_top_across_the_cation_planes": {"cell_A": [[10.586, 0.0, 0.0], [0.0, 10.06, 0.0], [0.0, 0.0, 10.187]], "fractional_positions": {"Pr": "0.0066 0.0013 0.9709; 0.2413 0.5098 0.2211; 0.4975 0.4978 0.4724; 0.4983 0.7612 0.7285", "Hf": "0.0176 0.0075 0.4725; 0.9832 0.2438 0.2249; 0.9914 0.2423 0.7030; 0.0135 0.5214 0.9736; 0.0118 0.5073 0.4662; 0.9765 0.7356 0.2222; 0.9757 0.7371 0.7302; 0.2301 0.0098 0.2073; 0.2306 0.0130 0.7329; 0.2576 0.2363 0.9728; 0.2608 0.2412 0.4597; 0.2350 0.5169 0.7222; 0.2708 0.7510 0.9697; 0.2394 0.7291 0.4753; 0.5164 0.0198 0.9842; 0.5132 0.0426 0.4646; 0.4811 0.2386 0.2225; 0.4824 0.2321 0.7101; 0.5119 0.5103 0.9711; 0.4900 0.7462 0.2075; 0.7403 0.0232 0.2172; 0.7490 0.0230 0.7304; 0.7652 0.2452 0.9750; 0.7742 0.2467 0.4710; 0.7282 0.5088 0.2347; 0.7341 0.5044 0.7171; 0.7601 0.7261 0.9701; 0.7559 0.7316 0.4843", "O": "0.1255 0.1680 0.1007; 0.1198 0.1426 0.3446; 0.1308 0.1463 0.5898; 0.1283 0.1655 0.8355; 0.0384 0.4288 0.2561; 0.2041 0.4365 0.4676; 0.0595 0.4235 0.7196; 0.1836 0.4215 0.9761; 0.1138 0.6619 0.0938; 0.1077 0.6615 0.3540; 0.1112 0.6472 0.6023; 0.1238 0.6509 0.8475; 0.0546 0.9199 0.2115; 0.1952 0.9163 0.4718; 0.0522 0.9233 0.7156; 0.2105 0.9433 0.9762; 0.3738 0.1097 0.0960; 0.3688 0.0766 0.3408; 0.3813 0.0677 0.6068; 0.3774 0.1146 0.8468; 0.3053 0.3032 0.2593; 0.4551 0.2695 0.4699; 0.3168 0.3366 0.6805; 0.4270 0.3368 0.9980; 0.3866 0.6173 0.0899; 0.3773 0.6593 0.3548; 0.3563 0.6312 0.6051; 0.3708 0.5932 0.8510; 0.3119 0.8364 0.1920; 0.2972 0.8362 0.7684; 0.4554 0.8342 0.9698; 0.6250 0.1582 0.0927; 0.6315 0.1468 0.3428; 0.6343 0.1417 0.5963; 0.6169 0.1431 0.8406; 0.5435 0.4275 0.2356; 0.7038 0.4264 0.4553; 0.5597 0.4103 0.7346; 0.6853 0.4193 0.9876; 0.6256 0.6457 0.0969; 0.6271 0.6680 0.3419; 0.6315 0.6302 0.5994; 0.6316 0.6356 0.8502; 0.5621 0.9345 0.1966; 0.6062 0.8825 0.5220; 0.7921 0.8298 0.7077; 0.6921 0.9223 0.9309; 0.8636 0.1172 0.1005; 0.8749 0.0994 0.3502; 0.8785 0.0938 0.5957; 0.8698 0.1311 0.8384; 0.8026 0.3262 0.2437; 0.9565 0.3176 0.4816; 0.8089 0.3265 0.6855; 0.9334 0.3415 0.9971; 0.8679 0.6008 0.1034; 0.8672 0.6087 0.3529; 0.8745 0.6014 0.5978; 0.8678 0.5872 0.8452; 0.8082 0.8418 0.2143; 0.9202 0.8401 0.4786; 0.9361 0.7970 0.9451"}}, "notes_on_the_results": {"doubts": ["The cell that is listed as the polar phase is strongly distorted, and lies 34% of the way to the tetragonal phase. The other energies count from it.", "In PBEsol, the reversed state of the route across the cation planes relaxed to a structure nearer to the tetragonal phase. It ended 0.41 Å rms from the pure tetragonal phase, with 6 atoms over 0.7 Å from its sites, and 41% of the way to the polar phase.", "In LDA, the reversed state of the route across the cation planes relaxed to a structure nearer to the tetragonal phase. It ended 0.42 Å rms from the pure tetragonal phase, with 6 atoms over 0.7 Å from its sites, and 42% of the way to the polar phase.", "On the route across the cation planes, in r²SCAN+rVV10 and r²SCAN, an atom ends on another site than its own, as when it fills a vacancy. That hop is part of the route's energies and of the charge that it moves."]}, "run_times": ["tighter r²SCAN+rVV10 relaxations of the phases in our DFT code, 13 runs (94 atoms): 70 to 182 s each on 8 vCPUs (AMD EPYC 9755).", "one route's r²SCAN+rVV10 relaxations and elastic bands in our DFT code, with starts and steps from PET-MAD, 3 runs (94 atoms): 313 to 1,746 s each on 8 vCPUs (AMD EPYC 9755).", "a search for paths with PET-MAD, and its r²SCAN+rVV10 saddles in our DFT code, 2 runs (94 atoms): 951 to 1,558 s each on 16 vCPUs (AMD EPYC 9755, Intel Xeon 6975P-C).", "r²SCAN+rVV10 single points in our DFT code, with a search for lower electronic states and Bader charges (94 atoms): 2,076 s on 8 vCPUs (AMD EPYC 9755).", "the phases, bands and saddle relaxed again in r²SCAN, in our DFT code, with steps from PET-MAD (94 atoms): 1,517 s on 8 vCPUs (AMD EPYC 9755).", "tighter r²SCAN relaxations of the phases in our DFT code (94 atoms): 316 s on 8 vCPUs (AMD EPYC 9755).", "r²SCAN single points in our DFT code, with a search for lower electronic states (94 atoms): 800 s on 8 vCPUs (AMD EPYC 9755).", "the phases, bands and saddle relaxed again in PBEsol, in our DFT code, with steps from PET-MAD (94 atoms): 954 s on 8 vCPUs (AMD EPYC 9755).", "tighter PBEsol relaxations of the phases in our DFT code (94 atoms): 282 s on 8 vCPUs (AMD EPYC 9755).", "PBEsol single points in our DFT code, with a search for lower electronic states (94 atoms): 388 s on 8 vCPUs (AMD EPYC 9755).", "the phases, bands and saddle relaxed again in LDA, in our DFT code, with steps from PET-MAD (94 atoms): 787 s on 8 vCPUs (AMD EPYC 9755).", "tighter LDA relaxations of the phases in our DFT code (94 atoms): 276 s on 8 vCPUs (AMD EPYC 9755).", "LDA single points in our DFT code, with a search for lower electronic states (94 atoms): 370 s on 8 vCPUs (AMD EPYC 9755).", "HSE06 single points in our DFT code, with a search for lower electronic states (94 atoms): 75 s on one H100.", "r²SCAN+rVV10 single points in our DFT code, with a search for lower electronic states and Berry phases (94 atoms): 2,011 s on 8 vCPUs (AMD EPYC 9755).", "r²SCAN single points in our DFT code, with a search for lower electronic states and Berry phases (94 atoms): 1,291 s on 8 vCPUs (AMD EPYC 9755).", "r²SCAN+rVV10 single points in our DFT code, with a search for lower electronic states, 2 runs (94 atoms): 309 to 314 s each on 8 vCPUs (AMD EPYC 9755)."]}